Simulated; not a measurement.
{"subject": "Segregation of Cl in place of Ru to the Σ7 (321)[-111] symmetric tilt boundary of RuAl (CsCl type)", "series": ["Guests in place of Ru at the Σ7 (321)[-111] symmetric tilt boundary of RuAl (CsCl type), in which the guest changes", "Cl in place of Ru at the grain boundaries of RuAl (CsCl type), in which the boundary changes"], "method": "Plane-wave PAW r²SCAN, at a cutoff of 450 eV, with no spin–orbit coupling, zero-point energy or entropy. The periodic cell has 180 sites and one guest for every 1.00 nm² of the boundary, 9.4 Å from its images. Its size is fixed, and its second boundary, whose atoms are held, is 12.2 Å away. The learned potential PET-MAD proposed forms at the boundary from 52 starts. r²SCAN relaxed 6 of those forms, mostly the likeliest to be lowest. The perfect crystal, in a cell of 128 sites, was searched likewise. Throughout, the perfect crystal included, the guest replaces one Ru atom. It may prefer another sort of site, which isn't compared here. A guest beside a vacancy wasn't tried, and a large one may lie lower there. Relaxations ran to 0.015 eV/Å, looser than the program's default, on 4 k-points with a Gaussian smearing of 0.25 eV. Each energy is a single point on 23 k-points, at a smearing of 0.15 eV, with a search for lower electronic states, extrapolated to no smearing. In those the program solves a few k-points and interpolates to the rest, which isn't its default, and the search's trials take a coarser mesh. The other cells' meshes are about as dense. The other methods are such single points on r²SCAN's lowest structures, scaled to their own volume of RuAl: PBEsol (390 eV, lengths × 0.9975) and RPBE (390 eV, lengths × 1.0131). Neighbours are an element's atoms up to 1.25 times as far as its nearest. A segregation energy is a form's energy less that of the guest's lowest form in the perfect crystal, so a negative one means that the boundary binds it. Whether the guest would dissolve or precipitate isn't tested.", "known_errors": "In our tests on 6 cases in conducting compounds, twice the area moved the lowest segregation energy by 0.03 eV on average (3% of the mean size, and at most 0.05 eV), and the change in the work of separation by 0.02 eV on average (2% of the mean size, and at most 0.03 eV). Harder searches on other potentials found a form over 0.05 eV lower, in the bulk or at the boundary, in 1 of 20 random cases, and on the faces in 1 of 20. The wider cells were of NiAl, RuAl and TiN, the searches were in those, ZrN and TaN, and neither had a silicide or an antisite.", "lab_check": "Too few measurements could be compared to pass or fail our segregation energies in conducting compounds. Against the only one, a loosely measured free energy in NiAl, r²SCAN bound the guest too strongly, by 438% of the measured size.", "clean_boundary": {"method": "r²SCAN", "crystal": "CsCl type", "sigma": 7, "disorientation_deg": 38.21, "energy_J_m2": 1.542, "excess_volume_A": 0.24, "work_of_separation_J_m2": 3.82, "roomiest_hole_radius_A": 1.94, "roomiest_hole_radius_in_the_bulk_A": 1.67, "repeat_in_coincidence_cells": 1, "found_by": "A search of 764 trials on interatomic potentials, ranked by the learned PET-MAD, varied the grains' slide, the boundary's number of atoms and its repeat, at the crystal's composition. r²SCAN relaxed the lowest candidates, and this is the lowest of those that ended soundly, or the simplest that ties with it."}, "in_the_perfect_crystal": [{"form": "in place of Ru", "r²SCAN": {"site_without_the_guest": {"neighbours": "8 Al at a mean 2.58 Å and 6 Ru at a mean 2.98 Å", "Voronoi_volume_A3": 13.3}, "guest_off_that_site_A": 0.55, "guest_to_neighbours_A": {"Al": [2.36, 2.66, 2.66, 2.68, 2.94], "Ru": [2.63, 2.65, 2.65]}, "guest_Voronoi_volume_A3": 14.9, "largest_move_of_the_host_A": 0.32, "guest_Bader_charge_e": -0.89}}], "at_the_boundary": [{"form": "in place of Ru, on the plane (the roomiest site)", "such_places_per_nm2": 3.0, "r²SCAN": {"site_without_the_guest": {"neighbours": "8 Al at a mean 2.74 Å and 7 Ru at a mean 3.22 Å", "Voronoi_volume_A3": 15.6}, "guest_off_that_site_A": 0.72, "guest_to_neighbours_A": {"Ru": [2.4, 2.42], "Al": [2.53, 2.53, 2.64, 3.03, 3.08, 3.08, 3.14]}, "guest_Voronoi_volume_A3": 16.9, "largest_move_of_the_host_A": 0.27, "guest_Bader_charge_e": -0.87, "segregation_energy_eV": -1.64}}, {"form": "in place of Ru, 0.8 Å from the plane", "such_places_per_nm2": 3.0, "r²SCAN": {"site_without_the_guest": {"neighbours": "7 Al at a mean 2.59 Å and 6 Ru at a mean 2.94 Å", "Voronoi_volume_A3": 13.8}, "guest_off_that_site_A": 0.92, "guest_to_neighbours_A": {"Al": [2.3, 2.59, 2.84], "Ru": [2.45, 2.51, 2.66]}, "guest_Voronoi_volume_A3": 15.9, "largest_move_of_the_host_A": 0.51, "guest_Bader_charge_e": -0.89, "segregation_energy_eV": -1.37}}, {"form": "in place of Ru, 1.0 Å from the plane", "such_places_per_nm2": 3.0, "r²SCAN": {"site_without_the_guest": {"neighbours": "7 Al at a mean 2.57 Å and 6 Ru at a mean 2.92 Å", "Voronoi_volume_A3": 13.4}, "guest_off_that_site_A": 1.11, "guest_to_neighbours_A": {"Al": [2.33, 2.54, 2.87], "Ru": [2.43, 2.48, 2.54]}, "guest_Voronoi_volume_A3": 15.6, "largest_move_of_the_host_A": 0.95, "guest_Bader_charge_e": -0.89, "segregation_energy_eV": -1.3}}, {"form": "in place of Ru, 2.1 Å from the plane", "such_places_per_nm2": 3.0, "r²SCAN": {"site_without_the_guest": {"neighbours": "7 Al at a mean 2.58 Å and 5 Ru at a mean 2.89 Å", "Voronoi_volume_A3": 13.6}, "guest_off_that_site_A": 0.54, "guest_to_neighbours_A": {"Ru": [2.36, 2.41], "Al": [2.48, 2.57, 2.58, 2.67, 3.02, 3.03, 3.06]}, "guest_Voronoi_volume_A3": 14.9, "largest_move_of_the_host_A": 0.25, "guest_Bader_charge_e": -0.91, "segregation_energy_eV": -1.1}}, {"form": "in place of Ru, 0.2 Å from the plane (the tightest site)", "such_places_per_nm2": 3.0, "r²SCAN": {"site_without_the_guest": {"neighbours": "7 Al at a mean 2.55 Å and 5 Ru at a mean 2.84 Å", "Voronoi_volume_A3": 13.1}, "guest_off_that_site_A": 0.75, "guest_to_neighbours_A": {"Al": [2.29, 2.43, 2.79, 2.79, 2.83], "Ru": [2.41, 2.49, 2.92]}, "guest_Voronoi_volume_A3": 14.7, "largest_move_of_the_host_A": 0.39, "guest_Bader_charge_e": -0.97, "segregation_energy_eV": -1.03}}, {"form": "in place of Ru, 2.7 Å from the plane", "such_places_per_nm2": 3.0, "r²SCAN": {"site_without_the_guest": {"neighbours": "7 Al at a mean 2.59 Å and 6 Ru at a mean 3.05 Å", "Voronoi_volume_A3": 14.2}, "guest_off_that_site_A": 0.58, "guest_to_neighbours_A": {"Al": [2.33, 2.73, 2.74, 2.8, 2.89], "Ru": [2.45, 2.45, 2.79]}, "guest_Voronoi_volume_A3": 15.6, "largest_move_of_the_host_A": 0.32, "guest_Bader_charge_e": -0.85, "segregation_energy_eV": -0.69}}], "lowest_form": {"segregation_energy_eV": {"r²SCAN": -1.64, "PBEsol": -1.64, "RPBE": -1.56}, "agreement": "The methods agree on the sign. In r²SCAN, PBEsol and RPBE the boundary binds the guest. They span 0.08 eV, or 5% of the largest."}, "cohesion": {"method": "The cell is parted at the weakest cut that was found for the clean boundary (others may be as weak) by 13 Å of vacuum, with a dipole correction, and relaxed. The change in the work of separation is the guest's energy on the faces less that in its lowest form at the boundary (Rice and Wang's measure), so a positive one strengthens it and a negative one embrittles it. This is ideal brittle parting, with no plasticity, and it matters only as far as the guest gathers there. r²SCAN relaxed 4 of the potential's forms on the faces.", "lab_check": "Too few measurements could be compared to pass or fail our changes to cohesion in conducting compounds. r²SCAN had the right sign for 0 of 2 guests that mechanical tests find to strengthen NiAl's boundaries, or for 2 of 2 with the guest left where the cut finds it. No other compound was checked.", "doubts": ["Some of these results are doubtful; see the notes after them."], "with_the_guest_in_its_lowest_form_on_or_just_under_either_face": {"form": "1.2 Å beyond the outermost plane of a face that ends in Al and Ru, with one Ru site left empty 2.5 Å away", "r²SCAN": {"site_without_the_guest": {"neighbours": "5 Al at a mean 2.59 Å and 3 Ru at a mean 2.79 Å"}, "guest_off_that_site_A": 2.52, "guest_to_neighbours_A": {"Al": [2.27], "Ru": [2.44]}, "largest_move_of_the_host_A": 0.32, "guest_Bader_charge_e": -0.75, "change_in_work_function_eV": 0.06, "segregation_energy_eV": -5.4}, "change_in_work_of_separation_eV_per_guest": {"r²SCAN": -3.76, "PBEsol": -3.56, "RPBE": -3.67}, "at_this_coverage": {"r²SCAN": {"J_m2": -0.6, "percent_of_the_clean_work": -15.8}}, "agreement": "The methods agree on the sign. In r²SCAN, PBEsol and RPBE it lowers the work of separation of the boundary. They span 0.20 eV, or 5% of the largest."}, "with_the_guest_left_where_that_cut_finds_it": {"form": "1.9 Å beyond the outermost plane of a face that ends in Al and Ru, with one Ru site left empty on the other face", "r²SCAN": {"site_without_the_guest": {"neighbours": "6 Al at a mean 2.58 Å and 4 Ru at a mean 2.93 Å"}, "guest_to_neighbours_A": {"Al": [2.26], "Ru": [2.44]}, "largest_move_of_the_host_A": 0.24, "guest_Bader_charge_e": -0.73, "change_in_work_function_eV": 0.2, "segregation_energy_eV": -4.69}, "change_in_work_of_separation_eV_per_guest": {"r²SCAN": -3.04, "PBEsol": -2.71, "RPBE": -2.94}, "at_this_coverage": {"r²SCAN": {"J_m2": -0.49, "percent_of_the_clean_work": -12.8}}, "agreement": "The methods agree on the sign. In r²SCAN, PBEsol and RPBE it lowers the work of this parting, which isn't the easiest. They span 0.33 eV, or 11% of the largest."}, "notes_on_the_results": {"doubts": ["In r²SCAN, on the faces, the cell without the guest is magnetic, which may be an artefact."]}}, "structure": {"about": "The lowest form at the boundary, relaxed in r²SCAN, in Å, from the guest outwards. The boundary is normal to z.", "cell": [[8.611, -6.444, 0.0], [6.889, 6.444, 0.0], [0.0, 0.0, 24.395]], "atoms": "Cl 0.00 0.00 0.00; Ru -1.34 -1.47 1.35; Ru -1.28 -1.54 -1.36; Al 1.30 -1.53 1.53; Al -2.46 0.55 -0.16; Al 1.33 -1.69 -1.54; Al -0.43 3.00 0.01; Al -0.41 0.23 -3.04; Al -0.45 0.35 3.03; Al 3.06 0.69 -0.13; Ru 0.42 -3.42 0.05; Al 1.15 2.53 -2.27; Ru -1.45 2.49 -2.18; Ru 2.18 0.39 2.87; Ru 2.20 0.24 -2.89; Al 1.07 2.66 2.29; Ru 2.09 3.04 0.02; Ru -1.52 2.62 2.20; Al -2.16 -3.40 0.01; Ru -2.98 0.27 -2.85; Ru -3.01 0.40 2.81; Ru -3.00 2.99 0.04; Ru 0.34 -1.96 3.76; Ru 3.81 -1.40 1.30; Ru 0.38 -2.09 -3.77; Ru 3.85 -1.49 -1.33; Al -3.90 -1.56 -1.42; Al -3.95 -1.45 1.40; Al -0.66 -3.82 2.26; Al 3.03 -3.40 0.01; Al -0.57 -3.94 -2.22; Al -2.26 -1.96 3.73; Al -2.21 -2.09 -3.73; Ru 1.96 -3.89 2.17; Ru -4.91 0.61 -0.04; Ru 3.75 2.48 -2.15; Ru 3.67 2.58 2.17; Ru 2.05 -4.01 -2.15; Ru 0.37 2.06 -4.58; Ru 0.31 2.19 4.58; Ru 0.43 4.91 -1.33; Al 2.92 -1.98 3.75; Ru 0.37 5.01 1.29; Al 2.97 -2.13 -3.75; Al -4.04 2.52 -2.21; Al -4.13 2.65 2.25; Al 1.22 -0.10 5.29; Al 1.28 -0.23 -5.30; Ru -1.33 -0.25 -5.33; Ru -1.39 -0.12 5.32; Al -2.23 2.05 -4.60; Al -2.18 4.90 -1.40; Al 4.76 0.35 2.88; Al -2.29 2.18 4.61; Ru 5.56 0.64 -0.08; Al 4.80 0.25 -2.88; Al -2.23 5.03 1.38; Al -0.48 4.35 -3.73; Al 2.95 2.07 -4.58; Al -0.53 4.49 3.73; Al 2.88 2.20 4.60; Al 1.19 -5.84 -0.19; Al -5.56 0.22 -2.88; Al -5.59 0.33 2.86; Al 1.16 -4.26 4.59; Ru -4.82 -1.94 3.73; Ru -1.42 -4.28 4.56; Ru -4.78 -2.07 -3.74; Al 1.22 -4.40 -4.57; Ru -1.36 -4.40 -4.55; Ru -3.06 4.36 -3.72; Ru 3.79 -0.11 5.28; Ru 3.85 -0.25 -5.28; Al -3.89 -0.23 -5.28; Al -3.94 -0.10 5.27; Al -0.54 -2.42 6.13; Al -0.49 -2.56 -6.13; Ru 0.43 -6.07 2.82; Ru 2.05 -2.41 6.12; Ru -4.80 2.03 -4.55; Ru 5.51 -1.96 3.72; Ru 2.10 -2.56 -6.12; Ru -4.86 2.16 4.55; Al -0.53 1.58 -6.97; Al -0.58 1.73 6.96; Ru -3.12 -2.40 6.12; Ru -3.06 -2.55 -6.12; Al 1.24 3.90 -6.13; Ru -1.35 3.90 -6.12; Ru 2.08 1.59 -6.96; Al 1.19 4.05 6.12; Ru 2.02 1.73 6.96; Ru -1.40 4.04 6.11; Ru 0.33 -0.55 7.68; Ru 0.41 -0.69 -7.67; Ru -3.10 1.59 -6.96; Ru -3.15 1.73 6.96; Ru 7.34 0.24 -2.85; Al -2.17 -0.71 -7.66; Al -2.25 -0.56 7.69; Al 4.63 -2.41 6.11; Al 4.68 -2.56 -6.11; Al 2.92 -0.56 7.66; Al 3.00 -0.71 -7.64; Al 6.39 -0.11 5.27; Al 6.44 -0.24 -5.27; Ru -6.49 -0.24 -5.28; Ru 0.30 -4.72 6.95; Ru -6.54 -0.11 5.28; Ru 0.35 -4.86 -6.95; Al 4.59 1.73 6.95; Al 4.64 1.58 -6.96; Al 1.18 -2.85 8.49; Ru -4.76 -0.69 -7.67; Ru -1.42 -2.87 8.50; Ru -4.83 -0.55 7.68; Al 1.23 -3.03 -8.49; Ru -1.36 -3.03 -8.51; Al -5.69 1.58 -6.96; Ru 0.36 3.43 -8.51; Al -5.75 1.73 6.95; Ru 0.31 3.58 8.49; Al -2.21 3.43 -8.49; Ru 5.50 -0.55 7.67; Al 1.08 1.25 9.35; Ru 5.57 -0.69 -7.66; Al -2.27 3.60 8.49; Al 1.14 1.12 -9.36; Al -0.44 5.74 -7.64; Ru -1.48 1.27 9.37; Ru -1.45 1.09 -9.42; Al 2.96 3.43 -8.49; Al 2.90 3.60 8.49; Al -0.52 5.88 7.66; Ru 3.75 -2.86 8.49; Ru 3.80 -3.02 -8.50; Al -0.34 -1.17 -9.94; Al -0.47 -0.99 9.99; Ru 3.68 1.27 9.37; Ru 3.72 1.08 -9.41; Al -4.03 1.11 -9.37; Al -4.08 1.25 9.35; Ru 2.10 -0.98 10.07; Ru 2.22 -1.17 -10.04; Ru -2.96 -1.17 -10.05; Ru -3.07 -0.98 10.08; Al -0.64 -5.19 9.35; Al -0.58 -5.33 -9.36; Ru 1.96 -5.18 9.37; Ru 1.99 -5.36 -9.42; Al 4.70 -0.99 9.99; Al 4.83 -1.17 -9.94; Al -0.50 2.87 -10.82; Al -0.60 3.07 10.80; Ru 0.23 -3.39 10.87; Ru -1.23 5.28 -10.04; Al -5.50 -1.17 -9.94; Ru 1.95 3.05 10.87; Ru 0.33 -3.53 -10.91; Ru 2.05 2.91 -10.91; Al -5.64 -0.99 9.99; Ru -1.35 5.46 10.07; Al -2.33 -3.38 10.80; Al -2.23 -3.57 -10.82; Al 2.84 -3.38 10.80; Ru -3.12 2.91 -10.91; Ru -3.22 3.05 10.87; Al 2.94 -3.57 -10.82; Ru 0.32 0.87 12.09; Al -2.26 0.91 11.97; Ru -1.44 -1.48 -12.13; Al 1.10 -1.52 -12.18; Al 2.90 0.91 11.97; Ru 3.72 -1.48 -12.13; Al -4.06 -1.52 -12.18; Ru -4.84 0.87 12.09; Ru 0.28 4.96 -12.13; Al 1.18 -5.53 11.97; Ru 5.49 0.87 12.09; Al -2.34 4.92 -12.18"}, "run_times": ["relaxations with the learned potential PET-MAD, which propose the guest's sites, 3 runs (128 to 180 atoms): 54 to 233 s each on 16 vCPUs (AMD EPYC, Intel Xeon).", "r²SCAN relaxation, 12 runs (128 to 180 atoms): 93 to 701 s each on 8 vCPUs (AMD EPYC, Intel Xeon).", "r²SCAN single point, with a search for lower electronic states, in the DFT code, 8 runs (128 to 180 atoms): 162 to 997 s each on 16 vCPUs (AMD EPYC).", "r²SCAN single point, with a search for lower electronic states, in the DFT code, 2 runs (128 to 180 atoms): 33 to 51 s each on one H200.", "PBEsol stresses of the perfect crystal, for its lattice, in the DFT code (2 atoms): 5 s on 16 vCPUs (AMD EPYC).", "PBEsol single point, with a search for lower electronic states, in the DFT code, 4 runs (128 to 180 atoms): 22 to 70 s each on one H100.", "RPBE stresses of the perfect crystal, for its lattice, in the DFT code (2 atoms): 5 s on 16 vCPUs (AMD EPYC).", "RPBE single point, with a search for lower electronic states, in the DFT code, 4 runs (128 to 180 atoms): 18 to 34 s each on one H200.", "RPBE single point, with a search for lower electronic states, in the DFT code, 3 runs (128 to 180 atoms): 21 to 105 s each on one H100.", "PBEsol single point, with a search for lower electronic states, in the DFT code, 3 runs (180 atoms): 20 to 29 s each on one H200.", "r²SCAN relaxation, 2 runs (180 atoms): 744 to 804 s each on 16 vCPUs (AMD EPYC).", "r²SCAN relaxation, 4 runs (180 atoms): 31 to 38 s each on one H200.", "r²SCAN single point, with a search for lower electronic states, in the DFT code, 3 runs (180 atoms): 49 to 51 s each on one H100."]}